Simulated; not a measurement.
{"series": "Guests as interstitials at the coincidence interface of RuAl(110) with N-terminated TiN(111)", "what_changes": "the guest", "about": "These values are gathered from the members' own records, and the series may have further members that aren't given here. A pair of members is compared in the methods that have both. The methods disagree on it if two put it in opposite orders, each by more than any stated margin, and it's otherwise too close to tell if one is within that margin. Signs are counted likewise. A percentage is null where the mean size is within the margin. Agreement between methods doesn't show that they're right.", "quantities": [{"quantity": "segregation energy, in eV: the guest's lowest form at the interface less its lowest in the bulk, so negative where it's bound", "methods_and_checks": ["r²SCAN relaxations, from a learned potential's search, with the other methods as single points on those structures, scaled to their own lattices. They're at 0 K, with one guest in a small periodic cell. A guest is kept to its named sort of site, in the bulk too, though it may prefer another. In our tests on 6 cases at interfaces, twice the area moved the lowest segregation energy by 0.04 eV on average (8% of the mean size, and at most 0.11 eV), and the change in the work of separation by 0.07 eV on average (8% of the mean size, and at most 0.18 eV). Harder searches on other potentials found a form over 0.05 eV lower, in the bulk or at the interface, in none of 20 random cases, and on the faces in 4 of 20. None of those tests had a compound wire or SiO2. An added guest in a conducting compound has many forms. Too few measurements could be compared to pass or fail our segregation energies at interfaces. Against the only one, a loosely measured enthalpy at Al's interface with Al₂O₃, r²SCAN bound the guest too weakly, by 57% of the measured size."], "members": [{"member": "H as an interstitial", "r²SCAN": -0.26, "PBEsol": -0.24, "RPBE": -0.24}, {"member": "B as an interstitial", "r²SCAN": -0.81, "PBEsol": -1.23, "RPBE": -0.88}, {"member": "C as an interstitial", "r²SCAN": -0.27, "PBEsol": -0.33, "RPBE": -0.28}, {"member": "N as an interstitial", "r²SCAN": -0.19, "PBEsol": -0.25, "RPBE": -0.21}, {"member": "O as an interstitial", "r²SCAN": -0.61, "PBEsol": -0.55, "RPBE": -0.64}, {"member": "F as an interstitial", "note": "A form at the interface that relaxed about 1.4 eV lower isn't counted, since in it the materials mixed.", "r²SCAN": -1.7, "PBEsol": -1.87, "RPBE": -1.62}], "agreement": {"margin": 0.05, "all methods": {"on_each_member's_sign": {"agree": 6, "disagree": 0}, "on_each_pair's_order": {"agree": 13, "disagree": 0, "too_close_to_tell": 2}}, "PBEsol against r²SCAN": {"on_each_member's_sign": {"agree": 6, "disagree": 0}, "on_each_pair's_order": {"agree": 13, "disagree": 0, "too_close_to_tell": 2}, "mean_difference": -0.105, "mean_absolute_difference_as_percent_of_the_mean_size": 20.6, "mean_absolute_difference_in_changes_between_members_as_percent_of_their_mean_size": 31.1}, "RPBE against r²SCAN": {"on_each_member's_sign": {"agree": 6, "disagree": 0}, "on_each_pair's_order": {"agree": 13, "disagree": 0, "too_close_to_tell": 2}, "mean_difference": -0.005, "mean_absolute_difference_as_percent_of_the_mean_size": 6.0, "mean_absolute_difference_in_changes_between_members_as_percent_of_their_mean_size": 9.5}}}, {"quantity": "change in the ideal work of separation, in eV for each guest, when the interface is parted into two free faces, with the guest on the face of the wire", "methods_and_checks": ["r²SCAN relaxations, from a learned potential's search, with the other methods as single points on those structures, scaled to their own lattices. They're at 0 K, with one guest in a small periodic cell. A guest is kept to its named sort of site, in the bulk too, though it may prefer another. In our tests on 6 cases at interfaces, twice the area moved the lowest segregation energy by 0.04 eV on average (8% of the mean size, and at most 0.11 eV), and the change in the work of separation by 0.07 eV on average (8% of the mean size, and at most 0.18 eV). Harder searches on other potentials found a form over 0.05 eV lower, in the bulk or at the interface, in none of 20 random cases, and on the faces in 4 of 20. None of those tests had a compound wire or SiO2. An added guest in a conducting compound has many forms. This sort missed its lab check, of the sign of a guest's effect on adhesion. With the guest in the lowest form that counted on either face, r²SCAN (in some cases r²SCAN+rVV10) had the right sign in 12 of 13 cases where it lowers a measured adhesion, and in 6 of 11 where it raises one (3 of 11 before we found values on oxides' faces unsound, and stopped counting them). With the guest kept on the wire's face those were 9 of 13 and 9 of 11. Most of the measurements are loose, and a bare face can be far more reactive than a real one."], "members": [{"member": "H as an interstitial", "note": "In r²SCAN, on the faces, the cell without the guest is magnetic, which may be an artefact.", "r²SCAN": -0.84, "PBEsol": -0.84, "RPBE": -0.8}, {"member": "B as an interstitial", "note": "In r²SCAN, on the faces, the cell without the guest is magnetic, which may be an artefact.", "r²SCAN": -0.29, "PBEsol": 0.14, "RPBE": -0.11}, {"member": "C as an interstitial", "note": "In r²SCAN, on the faces, the cell without the guest is magnetic, which may be an artefact.", "r²SCAN": -0.77, "PBEsol": -0.68, "RPBE": -0.77}, {"member": "N as an interstitial", "note": "In r²SCAN, on the faces, the cell without the guest is magnetic, which may be an artefact.", "r²SCAN": -1.16, "PBEsol": -1.21, "RPBE": -1.36}, {"member": "O as an interstitial", "note": "In r²SCAN, on the faces, the cell without the guest is magnetic, which may be an artefact.", "r²SCAN": -1.62, "PBEsol": -1.85, "RPBE": -1.81}, {"member": "F as an interstitial", "note": "A form at the interface that relaxed about 1.4 eV lower isn't counted, since in it the materials mixed. In r²SCAN, on the faces, the cell without the guest is magnetic, which may be an artefact.", "r²SCAN": -2.8, "PBEsol": -2.66, "RPBE": -2.86}], "agreement": {"margin": 0.05, "all methods": {"on_each_member's_sign": {"agree": 5, "disagree": 1}, "on_each_pair's_order": {"agree": 14, "disagree": 0, "too_close_to_tell": 1}}, "PBEsol against r²SCAN": {"on_each_member's_sign": {"agree": 5, "disagree": 1}, "on_each_pair's_order": {"agree": 15, "disagree": 0}, "mean_difference": 0.0633, "mean_absolute_difference_as_percent_of_the_mean_size": 12.6, "mean_absolute_difference_in_changes_between_members_as_percent_of_their_mean_size": 25.7}, "RPBE against r²SCAN": {"on_each_member's_sign": {"agree": 6, "disagree": 0}, "on_each_pair's_order": {"agree": 14, "disagree": 0, "too_close_to_tell": 1}, "mean_difference": -0.0383, "mean_absolute_difference_as_percent_of_the_mean_size": 9.0, "mean_absolute_difference_in_changes_between_members_as_percent_of_their_mean_size": 17.2}}}, {"quantity": "change in the ideal work of separation, in eV for each guest, when the interface is parted into two free faces, with the guest on the face of the other material", "methods_and_checks": ["r²SCAN relaxations, from a learned potential's search, with the other methods as single points on those structures, scaled to their own lattices. They're at 0 K, with one guest in a small periodic cell. A guest is kept to its named sort of site, in the bulk too, though it may prefer another. In our tests on 6 cases at interfaces, twice the area moved the lowest segregation energy by 0.04 eV on average (8% of the mean size, and at most 0.11 eV), and the change in the work of separation by 0.07 eV on average (8% of the mean size, and at most 0.18 eV). Harder searches on other potentials found a form over 0.05 eV lower, in the bulk or at the interface, in none of 20 random cases, and on the faces in 4 of 20. None of those tests had a compound wire or SiO2. An added guest in a conducting compound has many forms. This sort missed its lab check, of the sign of a guest's effect on adhesion. With the guest in the lowest form that counted on either face, r²SCAN (in some cases r²SCAN+rVV10) had the right sign in 12 of 13 cases where it lowers a measured adhesion, and in 6 of 11 where it raises one (3 of 11 before we found values on oxides' faces unsound, and stopped counting them). With the guest kept on the wire's face those were 9 of 13 and 9 of 11. Most of the measurements are loose, and a bare face can be far more reactive than a real one."], "members": [{"member": "H as an interstitial", "note": "In r²SCAN, on the faces, the cell without the guest is magnetic, which may be an artefact.", "r²SCAN": -1.43, "PBEsol": -1.54, "RPBE": -1.39}, {"member": "B as an interstitial", "note": "In r²SCAN, on the faces, the cell without the guest is magnetic, which may be an artefact.", "r²SCAN": -1.95, "PBEsol": -2.12, "RPBE": -1.67}, {"member": "C as an interstitial", "note": "In r²SCAN, on the faces, the cell without the guest is magnetic, which may be an artefact.", "r²SCAN": -0.22, "PBEsol": -1.09, "RPBE": -0.38}, {"member": "N as an interstitial", "note": "In r²SCAN, on the faces, the cell without the guest is magnetic, which may be an artefact.", "r²SCAN": 0.37, "PBEsol": -0.04, "RPBE": -0.48}, {"member": "O as an interstitial", "note": "In r²SCAN, on the faces, the cell without the guest is magnetic, which may be an artefact.", "r²SCAN": 0.77, "PBEsol": 1.14, "RPBE": 0.03}, {"member": "F as an interstitial", "note": "A form at the interface that relaxed about 1.4 eV lower isn't counted, since in it the materials mixed. In r²SCAN, on the faces, the cell without the guest is magnetic, which may be an artefact.", "r²SCAN": -3.11, "PBEsol": -2.61, "RPBE": -3.36}], "agreement": {"margin": 0.05, "all methods": {"on_each_member's_sign": {"agree": 4, "disagree": 1, "too_close_to_tell": 1}, "on_each_pair's_order": {"agree": 14, "disagree": 1}}, "PBEsol against r²SCAN": {"on_each_member's_sign": {"agree": 5, "disagree": 0, "too_close_to_tell": 1}, "on_each_pair's_order": {"agree": 15, "disagree": 0}, "mean_difference": -0.115, "mean_absolute_difference_as_percent_of_the_mean_size": 31.0, "mean_absolute_difference_in_changes_between_members_as_percent_of_their_mean_size": 33.6}, "RPBE against r²SCAN": {"on_each_member's_sign": {"agree": 4, "disagree": 1, "too_close_to_tell": 1}, "on_each_pair's_order": {"agree": 14, "disagree": 1}, "mean_difference": -0.28, "mean_absolute_difference_as_percent_of_the_mean_size": 29.6, "mean_absolute_difference_in_changes_between_members_as_percent_of_their_mean_size": 29.3}}}]}